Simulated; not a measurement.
{"series": "A molecule breaks one of a surface atom's bonds (the etchant: HI; the proton's relay: none; the surface: Ge(110), with one H on each top Ge atom; the site: 1; the atom's end groups at first: I; the kind of bond: one to the solid; the earlier steps' gas: HI)", "what_changes": "the number of earlier steps on that atom, and where an atom has unlike bonds the one that breaks", "about": "These values are gathered from the members' own records, and the series may have further members that aren't given here. A pair of members is compared in the methods that have both. The methods disagree on it if two put it in opposite orders, each by more than any stated margin, and it's otherwise too close to tell if one is within that margin. Signs are counted likewise. A percentage is null where the mean size is within the margin. Agreement between methods doesn't show that they're right.", "quantities": [{"quantity": "the adsorption energy, in eV"}, {"quantity": "the reaction energy, in eV", "methods_and_checks": [{"for": ["0, (*Ge)(*GeH)₂GeI, bond to *Ge (a back bond)"], "about": "Plane-wave PAW DFT on slabs in VASP 6.6.1, with no zero-point terms. A learned potential proposed the structures, r²SCAN+rVV10 converged them, and any other method is a single point on those. Where 17 saddles from the same search were set against experiments, mostly for small molecules on silicon and metals, r²SCAN+rVV10's energy from the gas was off by 0.38 eV on average (70% of their mean size), and too low in 16. Against seven measured activation energies of eliminations from silanes, halodisilanes and germanes in the gas, r²SCAN+rVV10 with zero-point terms was off by 0.18 eV on average (8%), and missed our mark on the changes between like reactions (0.28 eV off, or about 100% of their mean size). On those molecules ωB97M-V (7%) and CCSD(T) (5%) met our marks. The highest step of one atom's removal didn't predict the measured activation energies of eight whole etches of Si and SiO₂, and missed our mark. Three of those, all by halogens or their atoms, had a stage for which no path to a stable product was found, and the other five were off by 0.8 eV on average (about 80%). These checks, and any counts of repeated searches, are from calculations in our DFT code, another code. The quickest 26 of 28 steps that were searched afresh in both codes had the same sort of outcome, though in one a search found only a part of the path. Their r²SCAN+rVV10 barriers and other energies differed by a mean 0.018 eV (under 2%), and by at most 0.05 eV but for two reaction energies (0.13 and 0.28 eV), whose searches probably found different products. The other 2 weren't compared. RPBE has no dispersion term, so can put a state that dispersion binds, as it does a large adsorbed molecule, far too high. The methods' agreement is therefore also counted without it. A value “on a cluster” is a hybrid's on the slab, corrected to the named method on a cluster that is cut from it, and so isn't independent of that hybrid's."}, {"for": ["0, (*Ge)(*GeH)₂GeI, bond to *GeH (a chain bond)", "1, (*Ge)(*GeH)GeI₂, bond to *GeH (a chain bond)"], "about": "Plane-wave PAW DFT on slabs in VASP 6.6.1, with no zero-point terms. A learned potential proposed the structures, r²SCAN+rVV10 converged them, and any other method is a single point on those. Where 17 saddles from the same search were set against experiments, mostly for small molecules on silicon and metals, r²SCAN+rVV10's energy from the gas was off by 0.38 eV on average (70% of their mean size), and too low in 16. Against seven measured activation energies of eliminations from silanes, halodisilanes and germanes in the gas, r²SCAN+rVV10 with zero-point terms was off by 0.18 eV on average (8%), and missed our mark on the changes between like reactions (0.28 eV off, or about 100% of their mean size). On those molecules ωB97M-V (7%) and CCSD(T) (5%) met our marks. The highest step of one atom's removal didn't predict the measured activation energies of eight whole etches of Si and SiO₂, and missed our mark. Three of those, all by halogens or their atoms, had a stage for which no path to a stable product was found, and the other five were off by 0.8 eV on average (about 80%). These checks, and any counts of repeated searches, are from calculations in our DFT code, another code. The quickest 26 of 28 steps that were searched afresh in both codes had the same sort of outcome, though in one a search found only a part of the path. Their r²SCAN+rVV10 barriers and other energies differed by a mean 0.018 eV (under 2%), and by at most 0.05 eV but for two reaction energies (0.13 and 0.28 eV), whose searches probably found different products. The other 2 weren't compared. RPBE has no dispersion term, so can put a state that dispersion binds, as it does a large adsorbed molecule, far too high. The methods' agreement is therefore also counted without it."}], "agreement": {"margin": 0.03, "all methods but RPBE and ωB97M-V on a cluster": {"on_each_pair's_order": {"agree": 1, "disagree": 0}}, "all methods": {"on_each_pair's_order": {"agree": 1, "disagree": 0}}, "HSE06-D3(BJ) against r²SCAN+rVV10": {"on_each_pair's_order": {"agree": 1, "disagree": 0}, "mean_difference": -0.09, "mean_absolute_difference_as_percent_of_the_mean_size": 11.7}, "rev-vdW-DF2 against r²SCAN+rVV10": {"on_each_pair's_order": {"agree": 1, "disagree": 0}, "mean_difference": -0.12, "mean_absolute_difference_as_percent_of_the_mean_size": 15.6}, "RPBE against r²SCAN+rVV10": {"on_each_pair's_order": {"agree": 1, "disagree": 0}, "mean_difference": 0.385, "mean_absolute_difference_as_percent_of_the_mean_size": 50.0}}}]}